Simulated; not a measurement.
{"formula": "MnFe3", "space_group": "Pmm2", "property": "magnetic moments under pressure", "method": {"name": "r²SCAN, from cells of slightly less and more volume with the shape and atoms relaxed, at 0 K", "program": "dft", "known_error": "In our tests of r²SCAN on three strongly magnetic metals, the net moment's fall with pressure was within 12% of the measured one in two of them, but three times too small in YFe₂, and in 29 crystals whose d ln m/d ln V was 1 or more, another meta-GGA found no magnetic order in half, and typically differed by a factor of two in the rest."}, "notes": ["The remaining notes are on the crystal's structure and ground state.", "r²SCAN puts the magnetic metals Cr, Fe and Co too low in energy beside many of their compounds, so one that has been made can seem unstable, most of all where that element is among its competing phases.", "r²SCAN can give a metal moments that are too large, or that the real one lacks, and can choose the wrong order."], "caution": "Some of these results are doubtful; see the notes after them.", "structure": {"cell": {"a": 2.486, "b": 4.298, "c": 4.8}, "sites": [["Mn", "1a", 0, 0, 0], ["Fe", "1b", 0, 0.5, 0.2862], ["Fe", "1c", 0.5, 0, 0.5094], ["Fe", "1d", 0.5, 0.5, 0.7824]], "relaxed_in": "r²SCAN", "starting_structure": "a calculated one from the Alexandria database"}, "values": {"log_moment_slope_with_log_volume": 0.44, "hydrostatic_bulk_modulus_GPa": 141}, "ground_state": {"method": "r²SCAN", "program": "dft", "energy_above_hull_meV_per_atom": 160, "magnetic_order": "ferromagnetic"}, "notes_on_the_results": {"notes": ["With 2% less and more volume (steps of 0.02 in ln V), and the shape and atoms relaxed, in the same magnetic order, the pressure changes by +2.96 and −2.69 GPa, which is a bulk modulus of 141 GPa. Each 1% of volume changes a by 0.33%, b by 0.32% and c by 0.35%.", "The integral of the spin density's size, which is 3.25 μB per atom, changes by −0.89% when squeezed and by +0.89% when stretched, so d ln m/d ln V is 0.44. The net moment changes by −0.088 and +0.088 μB per formula unit.", "Its elastic constants didn't settle whether the structure is mechanically stable, and these results are for it with its symmetry kept.", "The remaining notes are on the crystal's structure and ground state.", "Another structure of this formula, one from the Materials Project in space group P4/mmm, lies 81 meV per atom below the crystal."]}, "run_times": {"this_property": ["r²SCAN relaxation in a fixed cell, 8 runs (4 atoms, 3,960 k-points, spin-polarised): from 16 s (2 steps) to 44 s (4 steps) on 16 vCPUs (AMD EPYC), summing to 4.7 min."]}}